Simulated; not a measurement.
{"material": "ZrS₂ on SnSe", "family": "stacked monolayers of unlike semiconductors", "design": {"first": "SnSe", "second": "ZrS2"}, "what": "The band offsets of one monolayer on another. The barrier for an electron is the second sheet's conduction edge less the first's, and for a hole the first's valence edge less the second's. Where a sheet's two faces are of different elements, the one named last faces the other sheet. A polar sheet's free structure may be given either way up. No sheet's stability was tested. Structures are Cartesian, in Å.", "method": "Each free sheet is relaxed in r²SCAN+rVV10 within its structure type, after a rough relaxation in PBEsol. Its band edges against the vacuum are HSE06's, with r²SCAN's shift by spin–orbit coupling. A slightly strained common cell, relaxed in r²SCAN+rVV10, adds the dipole that joining makes. It stands for a twisted or incommensurate stack, on which the spacing and binding depend. The sheets' mixing of states and screening of each other are left out, as are excitons, and an alloy is one ordered cell. All is in VASP, without spin polarisation.", "check_against_measurements": {"summary": "No barrier for electrons was scored against a measurement in this family. Five between dichalcogenides of Mo, W or Pt were missed by 0.07 eV on average (Baranowski 2017, Li 2021, Catanzaro 2023, Zhao 2024, Zhang 2025). The one that was found for another sheet, from MoS₂ into BN, is converted from two measurements for holes that disagree (Xing 2020, Huberich 2026), and the calculation is 1.3 eV under their mean. The barrier for holes failed its check, mostly through doubtful measurements that it missed by up to 2.8 eV, as from WSe₂ into SnS₂ (Zribi 2019). It was 0.4 to 0.5 eV too small into BN from three dichalcogenides (Ulstrup 2019, Sushko 2020, Magorrian 2022), and 0.4 too large from MoSe₂ into PbI₂ (Xiao 2020). From WS₂ into GaS it is 0.97 eV, against 0.58 for stoichiometric GaS and 0.92 for a sulphur-poor film (Lu 2021). The least change below is a guess from those misses. No binding energy was checked.", "properties": {"barrier for electrons": {"bar": "unchecked", "least_change_taken_as_resolved": "0.6 eV"}}, "failed": {"barrier for holes": "an error in a change of 1.12 eV, against a bar of 0.35 and 1.07 for predicting no change, mostly through three doubtful measurements among nine"}}, "caution": "Some of these results are doubtful; see the notes after them.", "first": {"name": "SnSe", "formula": "SnSe", "structure_type": "puckered, like black phosphorus", "edges_against_the_facing_vacuum_eV": {"r2SCAN": {"valence": -4.606, "conduction": -3.235}, "HSE06": {"valence": -4.74, "conduction": -3.15}, "HSE06_with_spin_orbit_shift": {"valence": -4.735, "conduction": -3.224}}, "edges_in_this_cell's_zone": ["0.56 Å⁻¹ from Γ", "0.63 Å⁻¹ from Γ"], "gap_eV": 1.51, "least_direct_gap_eV": 1.711, "vacuum_rise_from_far_to_facing_side_eV": -0.0, "before_relaxing": {"symbols": ["Sn", "Se", "Sn", "Se"], "cell": [[4.2735, 0.0, 0.0], [0.0, 4.7138, 0.0], [0.0, 0.0, 16.7454]], "positions": [[0.0, 0.188552, 9.7454], [2.13675, 2.168348, 9.7454], [2.13675, 2.545452, 7.0], [0.0, -0.188552, 7.0]]}, "relaxed": {"symbols": ["Sn", "Se", "Sn", "Se"], "cell": [[4.174051, 0.0, 0.0], [0.0, 4.486078, 0.0], [0.0, 0.0, 16.911539]], "positions": [[0.0, 0.180593, 9.911539], [2.087026, 2.062446, 9.670984], [2.087026, 2.423632, 7.0], [0.0, 4.305485, 7.240555]]}}, "second": {"name": "ZrS2", "formula": "ZrS2", "structure_type": "octahedra, like CdI₂", "edges_against_the_facing_vacuum_eV": {"r2SCAN": {"valence": -6.782, "conduction": -5.244}, "HSE06": {"valence": -7.099, "conduction": -5.074}, "HSE06_with_spin_orbit_shift": {"valence": -7.056, "conduction": -5.076}}, "edges_in_this_cell's_zone": ["Γ", "M"], "gap_eV": 1.981, "least_direct_gap_eV": 2.562, "vacuum_rise_from_far_to_facing_side_eV": -0.0, "before_relaxing": {"symbols": ["S", "Zr", "S"], "cell": [[3.6751, 0.0, 0.0], [-1.83755, 3.18273, 0.0], [0.0, 0.0, 16.900193]], "positions": [[-0.0, 2.12182, 7.0], [0.0, 0.0, 8.450097], [1.83755, 1.06091, 9.900193]]}, "relaxed": {"symbols": ["S", "Zr", "S"], "cell": [[3.678316, 0.0, 0.0], [-1.839158, 3.185515, 0.0], [0.0, 0.0, 16.88292]], "positions": [[-0.0, 2.123677, 7.0], [-0.0, 0.0, 8.44146], [1.839158, 1.061838, 9.88292]]}}, "alignment": "type III by the free sheets, with the conduction edge of ZrS₂ 0.34 eV below the valence edge of SnSe. The dipole would part those edges by 0.27 eV, but it includes electrons that cross between the sheets, which can't open a gap", "barriers_from_first_into_second_eV": {"electron": -1.238, "hole": 1.708}, "stack": {"principal_strains": [[0.0062, -0.0143], [0.0149, -0.0061]], "spacing_A": 3.192, "rigid_binding_meV_per_A2": 19.22, "rise_of_second_sheet_by_the_dipole_eV": 0.614, "before_relaxing": {"symbols": ["Sn", "Se", "Sn", "Se", "Sn", "Se", "Sn", "Se", "Sn", "Se", "Sn", "Se", "Sn", "Se", "Sn", "Se", "Sn", "Se", "Sn", "Se", "Sn", "Se", "Sn", "Se", "Sn", "Se", "Sn", "Se", "S", "Zr", "S", "S", "Zr", "S", "S", "Zr", "S", "S", "Zr", "S", "S", "Zr", "S", "S", "Zr", "S", "S", "Zr", "S", "S", "Zr", "S", "S", "Zr", "S", "S", "Zr", "S", "S", "Zr", "S"], "cell": [[9.81408, 0.0, 0.0], [0.956957, 13.247411, 0.0], [0.0, 0.0, 23.673459]], "positions": [[5.1901, 11.278739, 9.911539], [6.059417, 8.592377, 9.670984], [6.387049, 8.440008, 7.0], [8.931794, 9.538621, 7.240555], [9.259426, 9.386252, 9.911539], [10.128743, 6.699889, 9.670984], [0.642295, 6.54752, 7.0], [3.18704, 7.646134, 7.240555], [3.514672, 7.493764, 9.911539], [4.383989, 4.807402, 9.670984], [4.711621, 4.655033, 7.0], [7.256366, 5.753646, 7.240555], [7.583998, 5.601277, 9.911539], [8.453315, 2.914915, 9.670984], [8.780947, 2.762546, 7.0], [1.511612, 3.861159, 7.240555], [1.839244, 3.70879, 9.911539], [2.708561, 1.022428, 9.670984], [3.036193, 0.870059, 7.0], [5.580938, 1.968672, 7.240555], [5.90857, 1.816303, 9.911539], [7.734844, 12.377351, 9.670984], [8.062477, 12.224982, 7.0], [9.650264, 0.076185, 7.240555], [1.120774, 13.171226, 9.911539], [1.99009, 10.484864, 9.670984], [2.317723, 10.332495, 7.0], [4.862468, 11.431108, 7.240555], [7.490692, 9.001607, 16.673459], [8.230478, 11.008791, 15.231999], [6.119705, 10.607354, 13.790539], [8.121892, 5.388677, 16.673459], [8.861679, 7.39586, 15.231999], [6.750906, 6.994424, 13.790539], [8.753093, 1.775746, 16.673459], [9.49288, 3.78293, 15.231999], [7.382106, 3.381494, 13.790539], [4.008931, 10.205917, 16.673459], [4.748718, 12.213101, 15.231999], [2.637945, 11.811664, 13.790539], [4.640132, 6.592987, 16.673459], [5.379919, 8.60017, 15.231999], [3.269145, 8.198734, 13.790539], [5.271333, 2.980056, 16.673459], [6.011119, 4.98724, 15.231999], [3.900346, 4.585804, 13.790539], [6.859491, 12.614537, 16.673459], [6.64232, 1.37431, 15.231999], [4.531547, 0.972874, 13.790539], [1.158372, 7.797297, 16.673459], [1.898158, 9.80448, 15.231999], [9.601465, 9.403044, 13.790539], [1.789572, 4.184367, 16.673459], [2.529359, 6.19155, 15.231999], [10.232666, 5.790114, 13.790539], [2.420773, 0.571436, 16.673459], [3.16056, 2.57862, 15.231999], [1.049786, 2.177184, 13.790539], [10.341251, 11.410227, 16.673459], [0.31, 0.17, 15.231999], [8.970265, 13.015974, 13.790539]]}, "relaxed": {"symbols": ["Sn", "Se", "Sn", "Se", "Sn", "Se", "Sn", "Se", "Sn", "Se", "Sn", "Se", "Sn", "Se", "Sn", "Se", "Sn", "Se", "Sn", "Se", "Sn", "Se", "Sn", "Se", "Sn", "Se", "Sn", "Se", "S", "Zr", "S", "S", "Zr", "S", "S", "Zr", "S", "S", "Zr", "S", "S", "Zr", "S", "S", "Zr", "S", "S", "Zr", "S", "S", "Zr", "S", "S", "Zr", "S", "S", "Zr", "S", "S", "Zr", "S"], "cell": [[9.81408, 0.0, 0.0], [0.956957, 13.247411, 0.0], [0.0, 0.0, 23.006416]], "positions": [[5.168265, 11.267072, 9.938402], [6.072022, 8.609753, 9.715108], [6.371686, 8.427967, 7.0198], [8.937015, 9.5603, 7.199217], [9.237709, 9.378266, 9.899163], [10.150894, 6.735966, 9.694191], [0.63179, 6.53316, 7.00755], [3.196687, 7.664831, 7.207488], [3.502019, 7.473655, 9.895989], [4.42123, 4.822338, 9.675985], [4.702467, 4.638254, 7.0], [7.269215, 5.77309, 7.249365], [7.576338, 5.574433, 9.9421], [8.49314, 2.914757, 9.692717], [8.770396, 2.745135, 7.0117], [1.52322, 3.882881, 7.25862], [1.828818, 3.698164, 9.956864], [2.724457, 1.038203, 9.71414], [3.027796, 0.854651, 7.021484], [5.59269, 1.981785, 7.243622], [5.903364, 1.810559, 9.938752], [7.740311, 12.378765, 9.711588], [8.048321, 12.211603, 7.017578], [9.65761, 0.083153, 7.247298], [1.114049, 13.158293, 9.945689], [1.995766, 10.47624, 9.709843], [2.301186, 10.319258, 7.015694], [4.865123, 11.446811, 7.23177], [7.477498, 9.008955, 16.004391], [8.234319, 11.008117, 14.575138], [6.133481, 10.600495, 13.121732], [8.11001, 5.390493, 16.006416], [8.861473, 7.394495, 14.579501], [6.762767, 6.983178, 13.127142], [8.74362, 1.78299, 15.996312], [9.490662, 3.78672, 14.566226], [7.384929, 3.376876, 13.122336], [4.000067, 10.217276, 16.002197], [4.747179, 12.213698, 14.573702], [2.656146, 11.81144, 13.11447], [4.631735, 6.599949, 15.998989], [5.381628, 8.604812, 14.565752], [3.282364, 8.190145, 13.122365], [5.259785, 2.980229, 15.999464], [6.008121, 4.991374, 14.571709], [3.902113, 4.580419, 13.128561], [6.84735, 12.616559, 16.003841], [6.640512, 1.369669, 14.572862], [4.538216, 0.966018, 13.123572], [1.150302, 7.809117, 15.998038], [1.904724, 9.80639, 14.551452], [9.602808, 9.391605, 13.124666], [1.773947, 4.185267, 16.002369], [2.525236, 6.191245, 14.578853], [0.425173, 5.781177, 13.125482], [2.405188, 0.581306, 15.999593], [3.158895, 2.576972, 14.570267], [1.059458, 2.175812, 13.114387], [10.343821, 11.420539, 15.995528], [0.307675, 0.169284, 14.560397], [8.972269, 13.010357, 13.125158]]}}, "notes_on_the_results": {"warnings": ["Whatever its alignment is said to be, the junction has next to no gap, by HSE06's or r²SCAN's edges or at the k-points of the strained stack. Electrons can then cross between the sheets, which the stack's coarse k-mesh counts badly, so the dipole, the barriers and the type of alignment are unreliable."]}, "run_times": ["r²SCAN+rVV10 relaxation of a free sheet in VASP, on 8×8 k-points (4 atoms): 1,652 s on 16 vCPUs (AMD EPYC).", "r²SCAN and HSE06 bands of a free sheet in VASP, on 12×10 k-points (4 atoms): 305 s on 16 vCPUs (AMD EPYC).", "r²SCAN bands of a free sheet with spin–orbit coupling in VASP, on 36×30 k-points (4 atoms): 1,364 s on 16 vCPUs (AMD EPYC).", "r²SCAN+rVV10 relaxation of a free sheet in VASP, on 9×9 k-points (3 atoms): 298 s on 16 vCPUs (Intel Xeon).", "r²SCAN and HSE06 bands of a free sheet in VASP, on 12×12 k-points (3 atoms): 104 s on 16 vCPUs (Intel Xeon).", "r²SCAN bands of a free sheet with spin–orbit coupling in VASP, on 24×24 k-points (3 atoms): 201 s on 16 vCPUs (AMD EPYC).", "r²SCAN+rVV10 search for the stack's spacing in VASP, on 3×2 k-points (61 atoms): 3,841 s on 60 vCPUs (AMD EPYC).", "r²SCAN+rVV10 relaxation of the stack in VASP, on 3×2 k-points (61 atoms): 1,477 s on 60 vCPUs (AMD EPYC).", "r²SCAN+rVV10 energy and dipole of the stack in VASP, on 3×2 k-points (61 atoms): 489 s on 60 vCPUs (Intel Xeon).", "r²SCAN+rVV10 energy and dipole of the stack's lower sheet in VASP, on 3×2 k-points (28 atoms): 232 s on 60 vCPUs (AMD EPYC).", "r²SCAN+rVV10 energy and dipole of the stack's upper sheet in VASP, on 3×2 k-points (33 atoms): 276 s on 60 vCPUs (AMD EPYC)."]}